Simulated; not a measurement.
{"formula": "(ClO2)BF4", "space_group": "Cc", "property": "band gap under pressure", "method": {"name": "r²SCAN+rVV10, from cells of slightly less and more volume with the shape and atoms relaxed, at 0 K", "program": "dft", "known_error": "In our tests of r²SCAN on nine mostly stiff crystals without moments, the gap's dE/d ln V was on average 1.0 eV from the measured one and its dE/dP 7 meV per GPa, though a soft crystal's error per GPa can be many times that."}, "notes": ["Its molecules, chains or layers are only weakly bound to one another, so the modulus, and any slope per GPa, is rough.", "The remaining notes are on the crystal's structure and ground state.", "In a crystal of molecules, the gap in r²SCAN+rVV10 was typically 35 to 45% narrower than by G₀W₀ in our tests."], "values": {"gap_slope_with_pressure_meV_per_GPa": 56.6, "gap_slope_with_log_volume_eV": -1.01, "least_direct_gap_slope_with_log_volume_eV": -1.01, "hydrostatic_bulk_modulus_GPa": 17.9}, "structure": {"cell": {"a": 5.226, "b": 8.246, "c": 9.389, "beta": 100}, "sites": [["B", "4a", 0, 0.0743, 0], ["Cl", "4a", 0.0024, 0.429, 0.2367], ["O", "4a", 0.4286, 0.2135, 0.8029], ["O", "4a", 0.4496, 0.0798, 0.2972], ["F", "4a", 0.1454, 0.2093, 0.048], ["F", "4a", 0.1423, 0.0684, 0.5482], ["F", "4a", 0.2632, 0.4264, 0.5471], ["F", "4a", 0.4526, 0.4299, 0.3457]], "relaxed_in": "r²SCAN+rVV10", "starting_structure": "a measured one from the Crystallography Open Database"}, "ground_state": {"method": "r²SCAN+rVV10", "program": "dft", "energy_above_hull_meV_per_atom": 0, "band_gap_eV": 2.58, "magnetic_order": "none"}, "notes_on_the_results": {"notes": ["With 2% less and more volume (steps of 0.02 in ln V), and the shape and atoms relaxed, the pressure changes by +0.39 and −0.33 GPa, which is a bulk modulus of 17.9 GPa. Each 1% of volume changes a by 0.32%, b by 0.48% and c by 0.24%, and the angles too.", "The r²SCAN+rVV10 gap changes by +20 meV when squeezed and by −20 meV when stretched, so dE/d ln V is −1.01 eV and dE/dP is 56.6 meV per GPa.", "The gap stays direct, so the least direct gap has nearly the same slope.", "The remaining notes are on the crystal's structure and ground state.", "Its volume ends 12% smaller than in the measured structure from which it began. The calculation leaves out thermal and zero-point expansion."]}, "run_times": {"this_property": ["r²SCAN+rVV10 relaxation in a fixed cell, 7 runs (16 atoms, 196 k-points): from 10 s (1 step) to 45 s (6 steps) on 16 vCPUs (AMD EPYC), summing to 2.6 min.", "r²SCAN+rVV10 single point with band energies, 3 runs (16 atoms, bands at 56 k-points): from 7 s to 13 s (both of those: 42 k-points) on 16 vCPUs (AMD EPYC), summing to 28 s.", "Together these used 50 vCPU-minutes."]}}